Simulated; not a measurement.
{"formula": "Ba2IrPdAl4", "space_group": "Amm2", "property": "orbital make-up of the electronic states", "method": {"name": "r²SCAN, with Löwdin's projections of the states", "program": "our DFT code", "known_error": "In our tests on 61 crystals, our DFT code and VASP agreed within 0.05 eV on a centre and 1 point on a share nine times in ten, but another choice of orbitals often changes a share by 10 to 60% of itself, and typically moves a centre by 0.1 eV, or by 0.3 for an early metal's d and 0.7 for a metal's p."}, "notes": ["Our DFT code projects the states on free atoms' orbitals, made orthogonal by Löwdin's method, and our own script averages over energy, so counts and shares are approximate.", "A shell's centre is the mean energy of the middle 80% of its filled states, over all its element's atoms, and its marks are the means around their 10% and 90% points. Its count includes its share of the bonds, so a formally empty shell has one too.", "Energies are from the Fermi level, and states are counted down to −12 eV, or −17 for Ba 5p and Al 3p. A shell may have gaps between its marks, so its centre is a mean and needn't be a level. Weight in a distant band can pull a mark far out, and the centre too.", "Densities of states are of both spins, and are converged to about 5%, except beside narrow peaks and in dips. Those at the Fermi level are averaged over about 0.1 eV, so beside a steep edge they take in its tail.", "The rest of the states lies in shells that aren't named, such as most elements' outer s, or in no orbital, as between the atoms. Most metals' empty p shells aren't projected on, so their neighbours' counts and shares take in part of that weight.", "The empty d shell of Ba is projected on for the shares, and not for the counts.", "The d shell of Ba is wide enough to take in part of the neighbours' states, so its weight at the Fermi level can be too high.", "These states are calculated without spin–orbit coupling, which would split Ba 5p and Ir 5d."], "structure": {"cell": {"a": 7.377, "b": 4.292, "c": 12.309}, "sites": [["Ba", "2a", 0, 0, 0], ["Ba", "2b", 0.5, 0, 0.0817], ["Ir", "2a", 0, 0, 0.2583], ["Pd", "2b", 0.5, 0, 0.8203], ["Al", "4c", 0.1815, 0, 0.7346], ["Al", "4c", 0.3088, 0, 0.3478]], "relaxed_in": "r²SCAN", "starting_structure": "a calculated one from the Open Quantum Materials Database"}, "values": {"filled_shells": {"Ba 5p": {"electrons_per_atom": 6.0, "centre_eV": -13.89, "lower_mark_eV": -14.3, "upper_mark_eV": -13.4}, "Ir 5d": {"electrons_per_atom": 8.3, "centre_eV": -2.76, "lower_mark_eV": -4.6, "upper_mark_eV": -1.3}, "Pd 4d": {"electrons_per_atom": 9.4, "centre_eV": -3.75, "lower_mark_eV": -5.1, "upper_mark_eV": -2.6}, "Al 3p": {"electrons_per_atom": 2.4, "centre_eV": -2.78, "lower_mark_eV": -6.9, "upper_mark_eV": -0.4}}, "states_at_the_fermi_level_per_eV_per_atom": 0.58, "mean_states_per_eV_per_atom_in_ranges_from_the_fermi_level": {"−1.5 to 0 eV": 0.53, "−0.3 to 0 eV": 0.47, "0 to 0.3 eV": 0.56, "0 to 1.5 eV": 0.43}, "shares_at_the_fermi_level_percent": {"Al 3p": 45, "Ba 5d": 27, "Ir 5d": 11, "Pd 4d": 4, "the rest": 13}, "states_at_the_fermi_level_per_eV_per_atom_of_its_element": {"Ba 5d": 0.63, "Ir 5d": 0.5, "Pd 4d": 0.17, "Al 3p": 0.52}}, "ground_state": {"method": "r²SCAN", "program": "our DFT code", "energy_above_hull_meV_per_atom": 1, "magnetic_order": "none"}, "notes_on_the_results": {"notes": ["Within 1.5 eV of the Fermi level the density of states, per eV and atom and averaged over about 0.1 eV, is highest (0.74) at −1.00 eV. It stays above half of that from −1.28 to +1.08 eV. Within 1.5 eV of the Fermi level it is lowest (0.28) at the upper end of that range."]}, "run_times": {"this_property": ["Our DFT code, r²SCAN single point with density of states, 2 runs (8 atoms, 405 k-points, 2,304-point k-mesh for the density of states): 35 to 46 s each on 16 vCPUs (AMD EPYC).", "Of these, the runs added for the analysis of the shells (methods run: r²SCAN) used 9.3 vCPU-minutes.", "Of these, the runs added for the analysis of the Fermi level (methods run: r²SCAN) used 12 vCPU-minutes.", "A calculation may also rest on runs that weren't added for it."]}}